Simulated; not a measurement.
{"formula": "La2PdGa3", "space_group": "Fmmm", "property": "plasma frequency and Fermi velocity", "method": {"name": "r²SCAN", "program": "The DFT code and BoltzTraP2 26.3.1", "known_error": "In our tests on 28 metals, its plasma frequencies missed the measured ones by 13% in the median and were mostly too high, most of all in the magnets Fe and FeSn, at 1.7 and 2.6 times the measured."}, "notes": ["BoltzTraP2 interpolated the bands from 6503 irreducible k-points. The sums over the Fermi surface are at 300 K, without spin–orbit coupling. The plasma frequency is Drude's, unscreened. All electrons are taken to have one mean free path λ, which isn't calculated. Correlations that make electrons heavier are left out."], "structure": {"cell": {"a": 8.233, "b": 8.889, "c": 15.409}, "sites": [["La", "8f", 0.25, 0.25, 0.25], ["La", "8g", 0.2316, 0, 0], ["Pd", "8i", 0, 0, 0.1675], ["Ga", "8i", 0, 0, 0.3356], ["Ga", "16m", 0, 0.2439, 0.4168]], "relaxed_in": "r²SCAN", "starting_structure": "a calculated one from the Alexandria database"}, "values": {"plasma_frequency_eV": 2.81, "rms_fermi_velocity_1e5_m_per_s": 3.16, "resistivity_times_mean_free_path_1e-16_ohm_m2": 22.5, "lowest_plasma_frequency_eV": 2.57, "highest_plasma_frequency_eV": 3.13, "resistivity_times_mean_free_path_along_best_axis_1e-16_ohm_m2": 18.9, "resistivity_times_mean_free_path_along_worst_axis_1e-16_ohm_m2": 31.3}, "ground_state": {"method": "r²SCAN", "program": "dft", "energy_above_hull_meV_per_atom": 38, "magnetic_order": "none"}, "notes_on_the_results": {"notes": ["The plasma frequency is 3.13 eV along b, 2.71 along a and 2.57 along c, with a root mean square of 2.81. On their own k-mesh, these sums have 0.71 states per eV and atom at the Fermi level.", "The resistivity times λ is 18.9 × 10⁻¹⁶ Ω m² along b, 20.7 along a and 31.3 along c, with a harmonic mean of 22.5."]}, "run_times": {"this_property": ["r²SCAN single point with band energies, 16 runs (12 atoms, 189 k-points): from 13 s (bands at 54 k-points) to 93 s (bands at 1,301 k-points) on 16 vCPUs (AMD EPYC), summing to 14 min.", "BoltzTraP2, band interpolation and Boltzmann transport, 5 runs (12 atoms, 8 bands): from 3 s (54 irreducible k-points) to 26 s (2,293 irreducible k-points) on 4 vCPUs (AMD EPYC), summing to 43 s.", "BoltzTraP2, band interpolation and Boltzmann transport (12 atoms, 8 bands, 6,503 irreducible k-points): 2.1 min on 32 vCPUs (Intel Xeon).", "Together these used 4.9 vCPU-hours."]}}